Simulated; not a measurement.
{"formula": "TiV5Ga2", "space_group": "P-4m2", "property": "magnetocrystalline anisotropy and orbital moments", "method": {"name": "r²SCAN with spin–orbit coupling, in the projected form, by second variation, summed by tetrahedra, without the spins' canting", "program": "dft", "known_error": "On 20 ferromagnetic metals in our tests, given their measured structures and orders, it had the measured easy direction for 16 and the anisotropy constant within a factor of two for 10, but another order can reverse its sign. r²SCAN has no unique form for spins that can tilt. On 60 random magnets with small cells, in the DFT code but with smearing, older PAW data and coarser k-meshes, the spin–orbit part in its multicollinear form, which we trust less, differed from the projected form's by a median of 21%, and had the other sign for 6."}, "notes": ["The anisotropy is for 0 K, and includes the dipolar energy. We haven't tested the orbital moments against measurements.", "The remaining notes are on the crystal's structure and ground state.", "r²SCAN can give a metal moments that are too large, or that the real one lacks, and can choose the wrong order."], "caution": "The crystal's structure or ground state is in some doubt; see the notes after the results.", "structure": {"cell": {"a": 4.861, "c": 4.882}, "sites": [["Ti", "1a", 0, 0, 0], ["V", "1d", 0, 0, 0.5], ["V", "4k", 0.2482, 0.5, 0.2535], ["Ga", "2g", 0, 0.5, 0.7478]], "relaxed_in": "r²SCAN", "starting_structure": "a calculated one from the Open Quantum Materials Database"}, "values": {"anisotropy_constant_MJ_per_m3": 0.12, "anisotropy_energy_meV_per_magnetic_atom": 0.017, "easy_axis": "[0.10 0.10 1]", "hard_axis": "[1 1 −0.21]", "direction_is_clear_of_the_k_point_error": true, "spin_magnetisation_T": 0.15, "orbital_moments_μB": {"spins along [0.10 0.10 1]": {"Ti": -0.003, "V1": -0.022, "V2": -0.021}, "spins along [1 −1 0]": {"Ti": 0.002, "V1": -0.02, "V2": -0.022}}}, "ground_state": {"method": "r²SCAN", "program": "dft", "energy_above_hull_meV_per_atom": 44, "magnetic_order": "ferrimagnetic", "kind_of_order_is_decided_in_this_method": false}, "notes_on_the_results": {"notes": ["In the calculated order, spins are opposed in all of the V2–V2 pairs at 2.41 Å and in all at 2.45 Å. An element's sites are numbered as they come in the structure. The real crystal's pattern can be another.", "Spin–orbit coupling is added to the collinear state by second variation. In r²SCAN the spin moments within atomic spheres are Ti −0.06; V1 1.09; V2 1.41 and −1.33 μB.", "The easiest direction is [0.10 0.10 1]. Spins along [1 −1 0] cost 0.0172 meV per magnetic atom more, and along [1 1 −0.21], the hardest, 0.0282. The barrier between the first two is K = 0.119 MJ/m³, to within about 0.025 from the k-points and how they are summed. The order has less symmetry than the crystal, and these directions are for one of its domains.", "In meV per magnetic atom, the energy along [1 −1 0] less that along [0.10 0.10 1] is made of +0.0054 from spin–orbit coupling in second variation with smearing, −0.0003 from removing the smearing and +0.0121 from the dipolar fields between the atoms (without a sample's shape). Half the change in each element's spin–orbit energy is Ti −0.0032, V +0.0060, Ga +0.0027. That splits what two elements cause together equally between them, and would add up to the first part if second order were exact.", "Orbital moments are means over a site's atoms, projected on orthogonalised (Löwdin) atomic orbitals, in second variation, and positive where parallel to the atom's spin.", "The anisotropy field 2|K|/M would be 1.97 T and the hardness 2.54, but no field, magnetic hardness or energy product is given as a value where μ₀M is under 0.2 T.", "The dipolar part is summed over the spin density of the run without spin–orbit coupling. It leaves out each atom's field on itself, taking an atom to be all the points that lie nearest to it. With touching spheres as the atoms, it would be +0.0135 meV per magnetic atom, in place of +0.0121.", "In its projected form, r²SCAN sees the spin density only along the direction that is being tested, so a tilt of the spins away from that direction has no exchange field. Symmetry lets the spins cant when they lie along some of these directions. The projected form leaves out the energy of that canting, which can exceed the whole anisotropy, and reverse its sign.", "The finest k-mesh has 3,240 points. The directions' energies are summed on it by tetrahedra, which have no smearing but converge more slowly with the k-mesh. The density, the spin and orbital moments and the elements' shares have a Gaussian smearing of 0.1 eV. The PAW data and the cutoff, of 429 eV, are the defaults of the DFT code.", "The remaining notes are on the crystal's structure and ground state.", "The magnetic order is undecided, since most of the net moment is that of V spins, alone or in chains or layers, on which the other spins' couplings largely cancel, and no order was obtained that differs only in that these alternate.", "In its magnetic order, a distortion strains the crystal by up to 0.8% and shifts atoms by up to 0.05 Å, which is averaged out in the structure that is given."]}, "run_times": {"this_property": ["r²SCAN single point (8 atoms, 405 k-points, spin-polarised): 1.7 min on 4 vCPUs (Intel Xeon).", "NumPy and SciPy, dipolar sum over the spin density: 7 s on 4 vCPUs (Intel Xeon).", "r²SCAN single point with force-theorem magnetic anisotropy, continued from the converged state (8 atoms, 405 k-points, 3,240-point k-mesh for the non-self-consistent bands, spin-polarised): 19 min on 4 vCPUs (Intel Xeon).", "Together these used 85 vCPU-minutes."]}}